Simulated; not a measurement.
{"formula": "CoRh2Zn", "space_group": "P4/mmm", "property": "orbital make-up of the electronic states", "method": {"name": "r²SCAN, with Löwdin's projections of the states", "program": "our DFT code", "known_error": "In our tests on 61 crystals, our DFT code and VASP agreed within 0.05 eV on a centre and 1 point on a share nine times in ten, but another choice of orbitals often changes a share by 10 to 60% of itself, and typically moves a centre by 0.1 eV, or by 0.3 for an early metal's d and 0.7 for a metal's p."}, "notes": ["Our DFT code projects the states on free atoms' orbitals, made orthogonal by Löwdin's method, and our own script averages over energy, so counts and shares are approximate.", "A shell's centre is the mean energy of the middle 80% of its filled states, over all its element's atoms, and its marks are the means around their 10% and 90% points. Its count includes its share of the bonds, so a formally empty shell has one too.", "In our tests against measurement (in arXiv:1505.05245 and arXiv:2007.11150), r²SCAN put the d states of Zn and Cd 1.6 to 3.2 eV too high.", "Energies are from the Fermi level, and states are counted down to −12 eV, or −17 for Zn 3d. A shell may have gaps between its marks, so its centre is a mean and needn't be a level. Weight in a distant band can pull a mark far out, and the centre too.", "Densities of states are of both spins, and are converged to about 5%, except beside narrow peaks and in dips. Those at the Fermi level are averaged over about 0.1 eV, so beside a steep edge they take in its tail.", "The rest of the states lies in shells that aren't named, such as most elements' outer s, or in no orbital, as between the atoms. Most metals' empty p shells aren't projected on, so their neighbours' counts and shares take in part of that weight.", "The remaining notes are on the crystal's structure and ground state.", "r²SCAN puts the magnetic metals Cr, Fe and Co too low in energy beside many of their compounds, so one that has been made can seem unstable, most of all where that element is among its competing phases.", "r²SCAN can give a metal moments that are too large, or that the real one lacks, and can choose the wrong order."], "caution": "The crystal's structure or ground state is in some doubt; see the notes after the results.", "values": {"filled_shells": {"Co 3d": {"electrons_per_atom": 7.4, "centre_eV": -3.78, "lower_mark_eV": -5.6, "upper_mark_eV": -1.4}, "Rh 4d": {"electrons_per_atom": 8.5, "centre_eV": -2.74, "lower_mark_eV": -5.3, "upper_mark_eV": -0.9}, "Zn 3d": {"electrons_per_atom": 10.0, "centre_eV": -7.18, "lower_mark_eV": -7.5, "upper_mark_eV": -6.2}}, "states_at_the_fermi_level_per_eV_per_atom": 0.62, "mean_states_per_eV_per_atom_in_ranges_from_the_fermi_level": {"−1.5 to 0 eV": 0.94, "−0.3 to 0 eV": 0.44, "0 to 0.3 eV": 0.98, "0 to 1.5 eV": 0.79}, "shares_at_the_fermi_level_percent": {"Rh 4d": 57, "Co 3d": 33, "Zn 3d": 1, "the rest": 9}, "states_at_the_fermi_level_per_eV_per_atom_of_its_element": {"Co 3d": 0.81, "Rh 4d": 0.7, "Zn 3d": 0.016}}, "structure": {"cell": {"a": 2.985, "c": 5.922}, "sites": [["Co", "1a", 0, 0, 0], ["Rh", "2h", 0.5, 0.5, 0.2434], ["Zn", "1b", 0, 0, 0.5]], "relaxed_in": "r²SCAN", "starting_structure": "a calculated one from the Alexandria database"}, "ground_state": {"method": "r²SCAN", "program": "our DFT code", "energy_above_hull_meV_per_atom": 16, "magnetic_order": "ferromagnetic"}, "notes_on_the_results": {"notes": ["Within 1.5 eV of the Fermi level the density of states, per eV and atom and averaged over about 0.1 eV, is highest (1.74) at −1.15 eV. Within 1.5 eV of the Fermi level it is lowest (0.31) at the upper end of that range.", "The remaining notes are on the crystal's structure and ground state.", "The ground state leaves out spin–orbit coupling, which is strong on Rh, and can change or remove the moments, and with them the order and any gap."]}, "run_times": {"this_property": ["Our DFT code, r²SCAN single point with density of states (4 atoms, 864 k-points, 5,324-point k-mesh for the density of states, spin-polarised): 58 s on 4 vCPUs (AMD EPYC)."]}}